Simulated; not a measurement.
{"formula": "Sc3S4", "space_group": "I4/mmm", "property": "relaxed structure and formation energy", "method": {"name": "r²SCAN", "program": "dft", "known_error": "On compounds other than oxides and halides in our tests, it missed measured formation enthalpies by 0.06 eV per atom and volumes by 1.6% on average. Its competing phases and elements may have used any of our builds. Put on one zero, their energies agreed within 0.13 meV per atom in nine of ten, but about one magnetic run in fifty ended in another state."}, "notes": ["A learned potential took the relaxation's first steps, and DFT finished it. No distortion of lower symmetry was looked for, except any that an order of spins or orbitals brings, so the crystal may be unstable against one.", "The hull is built from a list of measured and predicted phases of these elements, in the same method. Most of those were relaxed by a learned potential and then loosely by DFT, which in a few left the potential's cell as it was.", "In our tests the cohesive energies of 22 transition metals missed by 0.4 eV per atom on average, and a compound carries its elements' errors in proportion.", "The states at the Fermi level are averaged over about 0.1 eV.", "A label such as Sc1 counts that element's sites, in the structure's order.", "The formation energy is relative to hcp Sc (ferromagnetic in r²SCAN, unlike the real metal; the moments lower that metal by about 40 meV per Sc atom) and orthorhombic S₈."], "values": {"formation_energy_eV_per_atom": -2.168, "energy_above_hull_meV_per_atom": 49, "cohesive_energy_eV_per_atom": 5.58, "band_gap_eV": 0.0, "states_at_fermi_level_per_eV_per_atom": 0.26, "unenhanced_sommerfeld_coefficient_mJ_per_K2_per_mol_of_atoms": 0.62, "density_g_per_cm3": 3.17, "volume_Å3_per_atom": 19.68, "magnetic_order": "none", "dimensions_of_bonding": 3, "is_polar": false, "nearest_neighbours_Å": {"Sc–S": 2.56}, "neighbours": {"Sc1": "6 S (2 at 2.56 and 4 at 2.59 Å) [ScS₆ octahedron]", "Sc2": "6 S (2 at 2.56 and 4 at 2.59 Å) [ScS₆ octahedron]", "S1": "4 Sc (2 at 2.56 and 2 at 2.59 Å)", "S2": "5 Sc (1 at 2.56 and 4 at 2.59 Å)"}, "shortest_distances_of_other_pairs_Å": {"Sc–Sc": 3.65}, "lowest_mixture_of_other_formulas": [{"formula": "Sc5S6", "space_group": "C2/m", "share_of_atoms": 0.524, "formation_energy_eV_per_atom": -2.213, "structure_is_from": "Alexandria"}, {"formula": "Sc2S3", "space_group": "Fddd", "share_of_atoms": 0.476, "formation_energy_eV_per_atom": -2.197, "structure_is_from": "the Materials Project"}], "energy_above_that_mixture_meV_per_atom": 37}, "structure": {"cell": {"a": 5.183, "c": 10.257}, "sites": [["Sc", "2a", 0, 0, 0], ["Sc", "4d", 0, 0.5, 0.25], ["S", "4c", 0, 0.5, 0], ["S", "4e", 0, 0, 0.25]], "relaxed_in": "r²SCAN", "before_relaxation": {"source": "a calculated one, made by putting other elements into a structure from the Materials Project or the Crystallography Open Database and relaxing it with the learned potential PET-OMat", "space_group": "I4/mmm", "cell": {"a": 5.195, "c": 10.271}, "sites": [["Sc", "2a", 0, 0, 0], ["Sc", "4d", 0, 0.5, 0.25], ["S", "4c", 0, 0.5, 0], ["S", "4e", 0, 0, 0.2504]]}}, "notes_on_the_results": {"notes": ["Through its 6 S, Sc1 shares edges with 8 Sc, and corners with 4 Sc (Sc–S–Sc 180°). Through its 6 S, Sc2 shares edges with 8 Sc, and corners with 6 Sc (Sc–S–Sc 180°).", "The crystal lies 49 meV per atom above another structure of this formula, one built by analogy with a form of Sc₃Se₂S₂, in space group C2/m. That structure has a formation energy of −2.217 eV per atom and 20.2 Å³ per atom, and is listed with 7 atoms in its primitive cell. On its own mesh of k-points, that structure's gap is zero in r²SCAN.", "The relaxed crystal is itself among the listed phases, one built by analogy with a form of Lu₃S₄.", "No lower state came from starting with parallel spins."]}, "run_times": {"relaxation_and_ground_state": ["The learned potential PET-MAD, first guess at the structure, which DFT may not use (7 atoms): 10 s on 4 vCPUs (AMD EPYC).", "r²SCAN single point, 5 runs (7 atoms): from 6 s (245 k-points, light settings) to 11 s (800 k-points) on 4 vCPUs (AMD EPYC), summing to 41 s.", "r²SCAN relaxation (7 atoms, 245 k-points, 5 steps): 10 s on 4 vCPUs (AMD EPYC).", "r²SCAN single point with band energies (7 atoms, 400 k-points, bands at 153 k-points): 15 s on 4 vCPUs (AMD EPYC).", "Together these used 5.1 vCPU-minutes."]}}